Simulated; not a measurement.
{"formula": "BaFe2Se3", "space_group": "Pmc2_1", "property": "a calculation that gave no result", "of": {"calculation": "a slab", "settings": {"faces": 3, "most_electrons": 3000, "hybrid_electrons": 1650, "states": true, "thickness": 12, "hybrid": true}, "face": "(0 1 1)", "cut": "2 of 2"}, "method": {"name": "a slab, for the crystal as relaxed in r²SCAN+rVV10", "program": "dft"}, "notes": ["The remaining notes are on the crystal's structure and ground state.", "Without a U, the gap in r²SCAN+rVV10 of a compound with moments on an open d shell can be several times too narrow.", "r²SCAN+rVV10 can choose the wrong magnetic order, or give one to a crystal that really has none."], "structure": {"cell": {"a": 5.374, "b": 9.146, "c": 12.08}, "sites": [["Ba", "2a", 0, 0.2239, 0], ["Ba", "2b", 0.5, 0.2711, 0.3681], ["Fe", "4c", 0.2638, 0.1114, 0.6797], ["Fe", "4c", 0.2647, 0.3971, 0.6956], ["Se", "2a", 0, 0.0608, 0.2775], ["Se", "2a", 0, 0.2676, 0.5656], ["Se", "2a", 0, 0.4838, 0.3292], ["Se", "2b", 0.5, 0.0115, 0.0403], ["Se", "2b", 0.5, 0.2396, 0.8267], ["Se", "2b", 0.5, 0.4248, 0.093]], "relaxed_in": "r²SCAN+rVV10", "starting_structure": "a measured one from the Crystallography Open Database"}, "ground_state": {"method": "r²SCAN+rVV10", "program": "dft", "energy_above_hull_meV_per_atom": 0, "magnetic_order": "antiferromagnetic"}, "notes_on_the_results": {"notes": ["The slab of (0 1 1) gave no values. A run needed more time or memory than it was given.", "The remaining notes are on the crystal's structure and ground state.", "The crystal's relaxation began in space group Pnma with 24 atoms in the primitive cell, and didn't keep that symmetry."]}, "run_times": {"this_calculation": ["The learned potential PET-OMat, first guess at the structure, which DFT may not use (48 atoms): 14 s on 4 vCPUs (AMD EPYC).", "The learned potential PET-OMat, screening and relaxations of candidate slabs, 4 runs (at most 96 atoms): from 91 s (1 face) to 4.4 min (6 faces) on 16 vCPUs, summing to 12 min.", "r²SCAN+rVV10 single point, 11 runs (spin-polarised): from 19 s (48 atoms, 2×2×2 k-mesh) to 10 min (144 atoms, 4 k-points, cell with vacuum) on 16 vCPUs (AMD EPYC), summing to 33 min.", "r²SCAN+rVV10 single point, out of memory (144 atoms, 36 k-points, spin-polarised, cell with vacuum): 16 s on 16 vCPUs (AMD EPYC).", "r²SCAN+rVV10 relaxation in a fixed cell, 2 runs (96 atoms, 4 k-points, spin-polarised, cell with vacuum): 3.5 min (6 steps) and 6.3 min (7 steps) on 16 vCPUs (AMD EPYC).", "r²SCAN+rVV10 relaxation in a fixed cell (144 atoms, 6 k-points, spin-polarised, cell with vacuum, 8 steps): 8.4 min on 32 vCPUs (AMD EPYC).", "r²SCAN+rVV10 single point with band energies, 3 runs (spin-polarised): from 27 s (48 atoms, 6 k-points, bands at 1 k-point) to 21 min (144 atoms, 9 k-points, bands at 12 k-points, cell with vacuum) on 16 vCPUs (AMD EPYC), summing to 22 min.", "HSE06 single point with band energies (48 atoms, 4 k-points, bands at 3 k-points, spin-polarised): 3.2 min on 32 vCPUs (AMD EPYC).", "HSE06 single point, out of memory (96 atoms, 4 k-points, spin-polarised, cell with vacuum): 86 s on 16 vCPUs (AMD EPYC).", "Together these used 27 vCPU-hours."]}}